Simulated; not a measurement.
{"formula": "ScRh3Si7", "space_group": "R-3c", "property": "dilute substitutional solute", "of": {"solute": "Ir"}, "method": {"name": "r²SCAN supercell, relaxed in a fixed cell and corrected for its strain", "program": "dft", "known_error": "In pure non-magnetic metals, plain r²SCAN missed 22 measured heats of solution by 0.13 eV on average and up to 0.5, 32 changes of volume by 0.6 Å³ and up to 3.8, with transition metals' the worst, and 18 bindings with a vacancy by 0.07 eV and up to 0.2, and all three heats at saturation were 0.3 to 0.7 eV too high; no compound was checked."}, "notes": ["One atom of Ir took the place of one of Rh or Si or Sc in a supercell of 88 atoms that repeats every 10.9 Å, and the atoms were relaxed in the fixed cell. Each of four unlike sites was calculated.", "An element's sites are numbered in the order in which the structure lists them."], "values": {"replaces": "Rh", "heat_of_solution_from_its_element_eV": -1.92, "chemical_potential_of_the_replaced_atom_for_that_heat_from_its_element_eV": -1.72, "heat_of_solution_at_saturation_eV": 0.01, "change_of_volume_Å3_per_solute_atom": 0.6}, "structure": {"cell": {"a": 7.528, "c": 19.627}, "sites": [["Sc", "6b", 0, 0, 0], ["Rh", "18e", 0.3227, 0, 0.25], ["Si", "6a", 0, 0, 0.25], ["Si", "36f", 0.0115, 0.2016, 0.1366]], "relaxed_in": "r²SCAN", "starting_structure": "a measured one from the Crystallography Open Database"}, "ground_state": {"method": "r²SCAN", "program": "dft", "energy_above_hull_meV_per_atom": 2, "magnetic_order": "none"}, "notes_on_the_results": {"notes": ["Its heat of solution on Rh is −1.92 eV, counted from fcc Ir (space group Fm-3m), so dissolving it gives off heat. That is for the growth of the host that favours the solute most, with a chemical potential, counted from the element at 0 K, of −1.72 eV for Rh, in equilibrium with elemental Si and solid Rh₃Si₄ from the Materials Project. The heat would be 0.26 eV on Si2, 0.85 eV on Si1 and 2.65 eV on Sc, in the growth that favours each. At saturation the heat on Rh is 0.01 eV, with chemical potentials, counted from the elements at 0 K, of −1.93 eV for Ir and −1.72 eV for Rh, in equilibrium with elemental Si, solid Rh₃Si₄ from the Materials Project, solid ScRhSi₂ from the Materials Project and solid ScIr₃Si₇ from the Materials Project. With little or no cost even then, it may dissolve far beyond the dilute limit, or form a compound that isn't listed.", "With the Ir on Rh, relaxing moves the nearest atoms: 7 Si by 0.01 Å outwards. The Ir stays on the site, and as nearest neighbours has 7 Si at 2.43 to 2.49 Å. By the cell's stress and the host's bulk modulus, each atom of Ir would swell the crystal by 0.6 Å³, or 4% of a mean atom's volume. The Ir has next to no moment.", "On Sc the Ir would change the volume by −6.1 Å³, and has 6 Rh at 2.98 Å and 12 Si at 3.02 to 3.16 Å.", "With the Ir on Si2 or Si1, a check fails. It seems to shift the Fermi level of so small a supercell, which can make its energy far too high. That bears only on a much dearer site's figure.", "No site between the atoms was calculated. Each cell was relaxed again after the Ir had been pushed 0.3 Å off its place, so that no symmetry could hold it. That gained no more than 0.02 eV. A lower form may still have been missed. Zero-point motion and the entropy of vibrations are left out."]}, "run_times": {"this_property": ["Choice of a supercell: 2 s on 16 vCPUs (AMD EPYC).", "r²SCAN single point, 11 runs: from 11 s (22 atoms, 448 k-points) to 5.5 min (88 atoms, 112 k-points) on 16 vCPUs (AMD EPYC), summing to 18 min.", "r²SCAN relaxation in a fixed cell, 12 runs (88 atoms, 3×3×3 k-mesh): from 27 s (5 steps) to 3.4 min (4 steps) on 16 vCPUs, summing to 22 min.", "Together these used 11 vCPU-hours.", "Its runs, timed or not, include those on the perfect crystal, but not any shared ones behind its elements' energies and its competing phases."]}}